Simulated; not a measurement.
{"material": "Pm-3m LaCd(110) on Fm-3m Ca(110)", "family": "joints between two conductors", "design": {"substrate": "Ca", "film": "LaCd", "fit": 1}, "method": "One abrupt interface between two stoichiometric slabs in vacuum, at 0 K, with the film strained to the substrate. Indices are on the axes of each space group's standard setting. Each crystal was relaxed beforehand in r²SCAN+rVV10 in VASP. The learned potential PET-MAD ranked its faces and endings, and with D3 chose the arrangement, and but for magnetic metals and some other magnets set the film's thinning and inner displacements and each slab's far face, which DFT holds as they are. r²SCAN+rVV10 in our DFT code (PAW, 480 eV, dipole correction) relaxed up to 6 Å on each side of the interface, and the same atoms of each slab alone, for up to three pairs of endings. The values are those of the pair with the highest work of separation less the cost of its two cuts, which is the potential's less what the bare slabs gain in DFT.", "check_against_measurements": {"summary": "The works were compared with published values for 30 pairs. The 6 pairs of solid elements, whose values rest on estimated surface energies, were 0.27 J/m² off (root mean square), but the 24 of a metal on a carbide, nitride or boride, mostly measured as liquid drops and then raised by 28% (the median by which the solid metals' calculated surface energies exceed their liquids' measured surface tensions), were 1.3 J/m² too high on average, and their differences hardly beat predicting none (1.15 against 1.26 J/m²). The work functions of 41 faces, nearly all of elements, were 0.31 eV off, and 0.11 eV too low on average. Works between other compounds, and the distance, are unchecked. About a fifth of the library was added after this comparison: most of its magnets, ordered alloys and semimetals, every crystal of over 24 atoms, and those with Pr, Nd or a noble gas.", "properties": {"work of separation": {"bar": "missed, with an error in a change of 1.18 J/m², against a bar of 0.45 and 1.44 for predicting no change", "least_change_taken_as_resolved": "1.45 J/m²"}, "contact potential": {"bar": "missed, with an error in a change of 0.41 eV, against a bar of 0.30 and 0.82 for predicting no change", "least_change_taken_as_resolved": "0.45 eV"}}}, "warnings": ["Nothing tests how far the two crystals would react in time, or whether this interface could be grown. Other faces, endings or oxygen contents can give very different values."], "substrate": {"formula": "Ca", "space_group": "Fm-3m", "lattice_lengths_A": [5.555, 5.555, 5.555], "face": "(110)", "cells_in_the_ending": 1, "outer_planes_before_relaxing": "Ca, Ca at 2.0 Å", "bare_work_function_eV": 2.93}, "film": {"formula": "LaCd", "space_group": "Pm-3m", "lattice_lengths_A": [3.905, 3.905, 3.905], "face": "(110)", "cells_in_the_ending": 1, "outer_planes_before_relaxing": "LaCd, LaCd at 2.8 Å", "on_the_relaxed_bare_face": "each element's outermost atom lies at a depth of 0.0 Å for La and 0.2 Å for Cd", "note": "The lattice lengths are the unstrained crystal's, and the bare levels the strained film's.", "bare_work_function_eV": 3.22}, "fit": "2 cells of LaCd(110) on 2 of Ca(110), with [1-1-1] along [1-1-2], in 43.6 Å² and 32 atoms; the film is strained by +0.6% and +0.6% in the plane and −0.5% along its normal", "values": {"work_of_separation_J_per_m2": 1.39, "shortest_distance_across_A": 3.22, "contact_potential_eV": 0.29}, "standard_errors": {}, "definitions": {"work_of_separation_J_per_m2": "The energy to part the interface into two relaxed slabs, with the film still strained.", "shortest_distance_across_A": "The shortest distance between an atom of the substrate and one of the film.", "contact_potential_eV": "The film's work function less the substrate's, on the bare faces that join."}, "search": ["the learned potential PET-MAD, with D3's dispersion, relaxed 32 placings, and has a work of separation of 1.43 J/m² for this one", "LaCd ends, before relaxing and in one cell of its face, in LaCd, LaCd at 2.8 Å"], "other_endings": [], "bonding": "shortest distance across 3.22 Å (Cd–Ca, the film's atom first); contacts within 1.17 times their covalent radii and 0.7 Å of both atoms' shortest: Cd–Ca 9.2 per nm² at 3.22–3.24 Å, La–Ca 9.2 per nm² at 3.66–3.70 Å", "structure": {"cell_A": [[3.928, 5.555, 0.0], [-3.928, 5.555, 0.0], [0.0, 0.0, 36.0]], "symbols": "Ca Ca Ca Ca Ca Ca Ca Ca Ca Ca Ca Ca La Cd La Cd La Cd La Cd La Cd La Cd La Cd La Cd La Cd La Cd", "substrate_atoms": 12, "positions_from_the_learned_potential_A": [[1.96, 2.77, 6.58], [-0.0, 11.1, 8.47], [-1.96, 8.33, 10.4], [-3.92, 5.56, 12.33], [-1.96, 8.34, 14.41], [0.0, 0.01, 16.07], [1.96, 8.33, 6.58], [-0.0, 5.55, 8.47], [-1.96, 2.78, 10.4], [0.01, 5.56, 12.33], [1.96, 8.34, 14.4], [0.0, 5.53, 16.09], [-0.02, 8.63, 29.42], [1.95, 5.86, 29.28], [-0.02, 0.3, 26.62], [1.95, 3.08, 26.79], [-0.01, 8.64, 23.95], [1.95, 5.86, 23.95], [-0.01, 0.37, 21.26], [2.05, 3.11, 21.14], [-0.02, 8.33, 18.43], [1.97, 5.53, 18.62], [-0.02, 3.08, 29.42], [-1.98, 5.86, 29.28], [-0.02, 5.86, 26.62], [-1.98, 3.08, 26.79], [-0.01, 3.08, 23.95], [-1.98, 5.86, 23.95], [-0.01, 5.78, 21.27], [-2.07, 3.11, 21.15], [-0.02, 2.78, 18.48], [-1.98, 5.53, 18.62]], "relaxed_positions_A": [[1.96, 2.77, 6.58], [-0.0, 11.1, 8.47], [-1.96, 8.33, 10.4], [-3.92, 5.56, 12.32], [-1.95, 8.34, 14.38], [-0.0, 0.03, 16.06], [1.96, 8.33, 6.58], [-0.0, 5.55, 8.47], [-1.96, 2.78, 10.4], [0.01, 5.56, 12.32], [1.95, 8.34, 14.38], [-0.0, 5.53, 16.07], [-0.01, 8.46, 29.46], [1.96, 5.69, 29.32], [-0.01, 0.13, 26.65], [1.96, 2.91, 26.82], [-0.01, 8.47, 23.98], [1.96, 5.69, 23.98], [-0.01, 0.42, 21.28], [2.09, 3.15, 21.19], [-0.01, 8.32, 18.44], [1.98, 5.52, 18.63], [-0.01, 2.91, 29.46], [-1.97, 5.69, 29.32], [-0.01, 5.69, 26.65], [-1.97, 2.91, 26.82], [-0.01, 2.91, 23.98], [-1.97, 5.69, 23.98], [-0.01, 5.79, 21.27], [-2.11, 3.15, 21.19], [-0.01, 2.78, 18.53], [-1.99, 5.52, 18.63]], "largest_force_eV_per_A": 0.038}, "run_times": ["structure search with the learned potential PET-MAD and D3 (32 atoms): 70 s on 16 vCPUs (AMD EPYC).", "r²SCAN+rVV10 relaxation of a slab in our DFT code, 3 runs (12 to 32 atoms): 47 to 272 s each on 16 vCPUs (Intel Xeon).", "r²SCAN+rVV10 single point of a slab in our DFT code, 3 runs (12 to 32 atoms): 44 to 438 s each on 16 vCPUs (Intel Xeon)."]}